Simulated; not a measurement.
{"formula": "MgZr4Te8", "space_group": "C2/m", "property": "electric field gradients and quadrupole couplings", "method": {"name": "r²SCAN+rVV10", "program": "dft", "known_error": "In our tests on 74 crystals, 83 quadrupole couplings of various elements lay typically 10% from the measured ones, and within 25% four times in five, though small ones can be far off."}, "notes": ["The gradients are for atoms at rest. Vzz is the tensor's principal value of largest size. A coupling is the size of eQVzz/h, for the isotope's tabulated quadrupole moment Q (Stone, IAEA, INDC(NDS)-0833, 2021). A site's number counts its element's sites in the structure's order.", "Spin–orbit coupling is left out, which can move the gradients at and beside Te. In our tests it moved some heavy elements' by next to nothing, and Bi's in Bi₂Se₃ by over half."], "structure": {"cell": {"a": 13.832, "b": 8.001, "c": 9.744, "beta": 134.85}, "sites": [["Mg", "2a", 0, 0, 0], ["Zr", "4h", 0, 0.2624, 0.5], ["Zr", "4i", 0.2549, 0, 0.5011], ["Te", "4i", 0.0436, 0, 0.7498], ["Te", "4i", 0.452, 0, 0.2353], ["Te", "8j", 0.2059, 0.2553, 0.2408]], "relaxed_in": "r²SCAN+rVV10", "starting_structure": "a guess, made by putting other elements into another crystal's structure, and relaxing or resizing it with learned potentials"}, "values": {"sites": {"Mg": {"Vzz_1e21_V_per_m2": -0.64, "asymmetry": 0.03, "Vzz_axis": "at 54° to its shortest bond (to Te)", "isotope": "25Mg", "quadrupole_coupling_size_MHz": 3.08, "highest_NQR_line_MHz": 0.924}, "Zr1": {"Vzz_1e21_V_per_m2": -4.14, "asymmetry": 0.21, "isotope": "91Zr", "quadrupole_coupling_size_MHz": 17.6, "highest_NQR_line_MHz": 5.24}, "Zr2": {"Vzz_1e21_V_per_m2": -4.32, "asymmetry": 0.2, "isotope": "91Zr", "quadrupole_coupling_size_MHz": 18.4, "highest_NQR_line_MHz": 5.47}, "Te1": {"Vzz_1e21_V_per_m2": 5.78, "asymmetry": 0.03}, "Te2": {"Vzz_1e21_V_per_m2": 1.21, "asymmetry": 0.7}, "Te3": {"Vzz_1e21_V_per_m2": 5.3, "asymmetry": 0.25}}}, "ground_state": {"method": "r²SCAN+rVV10", "program": "dft", "energy_above_hull_meV_per_atom": 4, "magnetic_order": "none"}, "notes_on_the_results": {"notes": ["At Zr1, Zr2, Te1, Te2 and Te3, a coarser mesh of k-points may change the gradient by up to a quarter, or by 0.04 × 10²¹ V/m² where it is small."]}, "run_times": {"this_property": ["r²SCAN+rVV10 single point with electric field gradients, 2 runs (13 atoms): 20 s (240 k-points) and 32 s (500 k-points) on 16 vCPUs (AMD EPYC)."]}}